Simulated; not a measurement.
{"series": "addition to dangling bonds, as the crystal changes (reaction: SiCl₂(g) → SiCl₂*; face: (001)-2×1; cover of the other sites: none; site: neighbouring atoms of two dimers in one row)", "what_changes": "the crystal", "about": "These values are gathered from the members' own records, and the series may have further members that aren't given here. A pair of members is compared in the methods that have both. The methods disagree on it if two put it in opposite orders, each by more than any stated margin, and it's otherwise too close to tell if one is within that margin. Signs are counted likewise. A percentage is null where the mean size is within the margin. Agreement between methods doesn't show that they're right.", "quantities": [{"quantity": "the largest rise on the whole way from the reactants to the products, any desorption included, in eV", "methods_and_checks": ["Plane-wave PAW DFT on slabs in the DFT code, with no zero-point terms. A learned potential proposed the structures, r²SCAN+rVV10 converged them, and any other method is a single point on those. This sort of step missed our check against measurements. Against the measured activation energy of acetylene's sticking on Si(001), with zero-point terms added and the lowest of our mechanisms, r²SCAN+rVV10 was 0.50 eV too low (311% of its size). On the same structures the error was 0.48 eV (302%) in HSE06-D3(BJ), 0.41 eV (255%) in rev-vdW-DF2, 0.01 eV (6%) in RPBE. An apparent activation energy of sticking is only a rough measure of the saddle's energy from the gas. RPBE has no dispersion term, so can put a state that dispersion binds, as it does a large adsorbed molecule, far too high. The methods' agreement is therefore also counted without it."], "members": [{"member": "Ge, at neighbouring atoms of two dimers in one row (bare Ge and bare Ge)", "note": "No saddle was found.", "r²SCAN+rVV10": 0.0}, {"member": "Si, at neighbouring atoms of two dimers in one row (bare Si and bare Si)", "note": "No saddle was found. Its own record lists a doubt.", "r²SCAN+rVV10": 0.0}]}, {"quantity": "the reaction energy, in eV", "methods_and_checks": ["Plane-wave PAW DFT on slabs in the DFT code, with no zero-point terms. A learned potential proposed the structures, r²SCAN+rVV10 converged them, and any other method is a single point on those. This sort of step missed our check against measurements. Against the measured activation energy of acetylene's sticking on Si(001), with zero-point terms added and the lowest of our mechanisms, r²SCAN+rVV10 was 0.50 eV too low (311% of its size). On the same structures the error was 0.48 eV (302%) in HSE06-D3(BJ), 0.41 eV (255%) in rev-vdW-DF2, 0.01 eV (6%) in RPBE. An apparent activation energy of sticking is only a rough measure of the saddle's energy from the gas. RPBE has no dispersion term, so can put a state that dispersion binds, as it does a large adsorbed molecule, far too high. The methods' agreement is therefore also counted without it."], "members": [{"member": "Ge, at neighbouring atoms of two dimers in one row (bare Ge and bare Ge)", "r²SCAN+rVV10": -2.25, "HSE06-D3(BJ)": -2.29, "rev-vdW-DF2": -1.83, "RPBE": -1.27}, {"member": "Si, at neighbouring atoms of two dimers in one row (bare Si and bare Si)", "note": "Its own record lists a doubt.", "r²SCAN+rVV10": -2.8, "HSE06-D3(BJ)": -2.81, "rev-vdW-DF2": -2.2, "RPBE": -1.63}], "agreement": {"margin": 0.03, "all methods but RPBE": {"on_each_member's_sign": {"agree": 2, "disagree": 0}, "on_each_pair's_order": {"agree": 1, "disagree": 0}}, "all methods": {"on_each_member's_sign": {"agree": 2, "disagree": 0}, "on_each_pair's_order": {"agree": 1, "disagree": 0}}, "HSE06-D3(BJ) against r²SCAN+rVV10": {"on_each_member's_sign": {"agree": 2, "disagree": 0}, "on_each_pair's_order": {"agree": 1, "disagree": 0}, "mean_difference": -0.025, "mean_absolute_difference_as_percent_of_the_mean_size": 1.0, "mean_absolute_difference_in_changes_between_members_as_percent_of_their_mean_size": 5.5}, "rev-vdW-DF2 against r²SCAN+rVV10": {"on_each_member's_sign": {"agree": 2, "disagree": 0}, "on_each_pair's_order": {"agree": 1, "disagree": 0}, "mean_difference": 0.51, "mean_absolute_difference_as_percent_of_the_mean_size": 20.2, "mean_absolute_difference_in_changes_between_members_as_percent_of_their_mean_size": 32.7}, "RPBE against r²SCAN+rVV10": {"on_each_member's_sign": {"agree": 2, "disagree": 0}, "on_each_pair's_order": {"agree": 1, "disagree": 0}, "mean_difference": 1.07, "mean_absolute_difference_as_percent_of_the_mean_size": 42.6, "mean_absolute_difference_in_changes_between_members_as_percent_of_their_mean_size": 34.5}}}]}